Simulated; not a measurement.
{"material": "amorphous SiO₂/largely crystalline HfO₂ with an oxide layer of 75% Nb and 25% Ac", "family": "dipole layers between amorphous silica and largely crystalline hafnia", "design": {"dopant": "Ac", "codopant": "Nb", "share": 75}, "added_cations_1e14_per_cm2": {"Ac": 1.81, "Nb": 5.44}, "method": "Learned potentials made this structure. NEP89 quenched the two films, and PET-MAD relaxed them, and then, with every mass set to 25 u, melted the middle of the stack at 5000 K, held it at 3200 K for 4.5 ps, cooled it to 1400 K in 9 ps and then to 100 K, and relaxed it. r²SCAN at 500 eV (PAW, Γ point, dipole correction) then relaxed it for up to 12 steps, towards 0.12 eV/Å. Atoms tagged 0 stayed where the potentials put them, and those tagged 2 moved as one body. The undoped stacks' and crystalline oxides' values were calculated beforehand in the DFT code, with the same PAW files. A threshold shift is the vacuum step of a blank, which is the same stack with a layer of HfO₂, less this stack's.", "check_against_measurements": "This method missed its check: for six elements, differences between mean shifts were 0.32 V off, where 0.25 was allowed and predicting no change gives 0.44. That supports a large change's direction, and not its size. The other quantities are unchecked. No measured shift was compared for Ac. No measured shift was compared for Nb.", "limits": "There is no silicon channel, gate metal or fixed charge, and the layer was put at the interface by hand. The potentials have no explicit long-range electrostatics. PET-MAD's energies favour large dipoles more than r²SCAN's do, so it probably exaggerates differences between layers. The slab's free faces can set its gap. The melt's height is fixed by an assumed volume for each oxide, which the added thickness mostly repeats.", "note": "This is one small glass. Its step scatters from glass to glass by 0.6 to 1.2 V, depending on the layer, so only the mean of many is a prediction. A state's shares are as the DFT code divides it among the atoms, and another division would give other shares.", "zero_of_the_shifts": "The blank only adds HfO₂ to HfO₂, which should shift nothing, yet its vacuum step lies 0.26 ± 0.05 V from that of the stack with no layer, for an unknown cause. So the zero of these shifts is unsure by about that much, and those from the blank were mostly more negative than the measured ones. This layer's mean shift is negative from the blank and positive from the stack with no layer, so the calculation doesn't show which way it moves a threshold.", "threshold_shift_of_all_cells_V": {"mean": -0.181, "standard_error": 0.074, "cells": 128, "mean_from_the_stack_with_no_layer": 0.084}, "r2SCAN": {"vacuum_step_hafnia_less_silica_eV": -1.677, "slab_gap_eV": 3.749, "highest_filled_state_shares": {"O": 0.95, "Si": 0.03, "Hf": 0.0, "Ac": 0.01, "Nb": 0.0}, "lowest_empty_state_shares": {"O": 0.34, "Si": 0.0, "Hf": 0.05, "Ac": 0.01, "Nb": 0.6}, "threshold_shift_V": -0.018, "largest_force_left_eV_per_angstrom": 0.11, "dopants": {"Ac": {"effective_coordination_number": 6.23, "oxygen_bond_angstrom": 2.558, "share_of_its_oxygens_on_Si": 0.14, "share_of_its_oxygens_on_Hf": 0.64}, "Nb": {"effective_coordination_number": 4.69, "oxygen_bond_angstrom": 1.933, "share_of_its_oxygens_on_Si": 0.26, "share_of_its_oxygens_on_Hf": 0.52}}, "Si_O_Si_bridges": 42, "oxygens_on_one_Si": 12, "O_O_bonds": 0}, "structure_from_the_learned_potentials": {"cell_angstrom": [10.5, 10.5, 30.0], "elements": "O O O O O Si Si O O O O O O O Si O O Si O O O Si Si Si Si O O Si O O O Si O Si O O O O O O O Si O O O Si O Si O O Si Si O O Si O Si O O Si Si O O O Si O Si O O Si O Si O O O O Hf Hf O Hf Hf O O O O O O O O Hf O O Hf Hf O Hf O Hf Hf O O O Hf O Hf Hf O Hf O Hf O O O O Hf O Hf Hf O Hf O Hf O Hf O O O O O O O O O O O O O O O Hf Hf Hf O O O O Ac O O O O O Nb O O Nb Ac O O O O O O O Nb Nb O O Nb Nb", "tags": "00010000110000011110000101110100111110010010011010111110110100111001111021121221221111122221212221111121122211212212122211121112221211222121211211111111111111111111111111", "positions_angstrom": [[8.595, 2.858, 5.386], [7.49, 2.323, 7.697], [4.572, 2.184, 7.981], [5.22, 4.472, 12.842], [8.938, 7.068, 8.638], [7.246, 3.088, 6.288], [4.482, 1.883, 6.392], [7.182, 4.684, 6.57], [7.295, 2.924, 11.28], [4.787, 2.516, 10.78], [0.291, 10.341, 8.051], [3.583, 8.041, 5.935], [9.866, 8.601, 6.345], [5.073, 6.066, 6.499], [10.054, 2.414, 5.989], [9.334, 8.84, 14.378], [1.632, 5.153, 12.646], [3.874, 2.59, 9.442], [2.963, 1.192, 9.574], [5.875, 2.416, 5.708], [7.478, 7.368, 6.536], [3.532, 6.531, 6.539], [8.811, 2.454, 8.619], [4.706, 3.046, 12.33], [6.568, 6.095, 7.073], [8.976, 3.738, 9.603], [2.14, 9.445, 10.61], [1.484, 4.888, 16.144], [2.935, 6.519, 8.059], [3.385, 4.181, 9.721], [10.207, 0.818, 5.651], [3.209, 9.513, 6.522], [0.757, 2.967, 13.809], [0.735, 9.152, 11.384], [0.622, 10.024, 12.749], [3.552, 9.585, 14.33], [8.975, 1.135, 9.53], [2.65, 5.409, 5.725], [6.499, 6.269, 8.694], [3.165, 2.919, 12.887], [4.184, 0.282, 6.147], [2.167, 3.931, 6.266], [1.483, 5.947, 10.149], [8.343, 9.506, 8.164], [10.048, 2.59, 7.599], [7.654, 6.826, 9.695], [8.266, 1.747, 13.354], [9.527, 10.202, 9.061], [7.928, 5.707, 10.838], [0.786, 3.398, 5.563], [2.055, 3.878, 13.543], [0.094, 9.869, 14.278], [9.995, 9.424, 10.388], [0.609, 7.598, 11.87], [1.711, 6.433, 11.693], [2.064, 4.099, 7.9], [3.266, 10.075, 9.595], [9.664, 4.712, 18.582], [1.741, 9.798, 5.927], [8.372, 4.138, 11.067], [8.673, 8.107, 7.369], [3.147, 9.31, 8.125], [5.664, 8.614, 12.422], [5.66, 1.898, 13.05], [6.133, 9.351, 11.038], [3.262, 2.797, 5.861], [2.335, 5.307, 8.971], [7.094, 8.232, 10.33], [6.96, 0.199, 11.456], [7.054, 1.629, 12.248], [4.578, 1.129, 15.766], [0.245, 10.005, 6.461], [3.989, 2.691, 24.547], [0.072, 1.366, 18.71], [0.41, 7.596, 19.013], [1.548, 2.69, 24.607], [9.476, 0.938, 20.388], [2.697, 4.439, 24.182], [9.197, 7.939, 22.593], [6.174, 6.182, 19.049], [0.109, 6.189, 23.083], [9.238, 9.694, 24.543], [10.192, 5.998, 20.847], [7.039, 5.708, 17.26], [9.474, 2.983, 16.172], [2.556, 0.571, 19.896], [7.132, 4.495, 19.825], [9.237, 2.694, 24.546], [6.796, 2.691, 24.6], [2.696, 0.939, 24.181], [6.477, 0.942, 22.782], [1.257, 9.222, 15.274], [7.943, 4.441, 24.174], [1.078, 5.443, 19.0], [1.548, 9.688, 24.606], [0.11, 2.691, 23.077], [9.2, 0.948, 22.589], [8.832, 5.005, 16.61], [2.078, 2.136, 18.559], [7.766, 1.001, 16.882], [6.748, 9.784, 14.926], [6.005, 0.805, 19.025], [2.696, 7.938, 24.183], [5.113, 2.841, 20.966], [0.595, 8.191, 17.003], [5.359, 6.192, 23.073], [6.473, 4.442, 22.783], [7.944, 7.94, 24.175], [2.594, 6.189, 20.082], [4.383, 1.03, 20.421], [3.949, 0.942, 22.595], [4.638, 9.658, 17.152], [6.797, 6.192, 24.598], [3.99, 9.694, 24.552], [6.499, 9.272, 19.25], [3.948, 7.945, 22.596], [9.457, 8.014, 20.422], [7.946, 0.942, 24.172], [1.225, 0.94, 22.791], [0.112, 9.689, 23.076], [5.207, 6.017, 20.982], [8.984, 4.174, 20.457], [1.994, 3.767, 19.88], [5.359, 2.691, 23.074], [10.285, 2.726, 21.016], [9.734, 9.582, 17.129], [9.33, 7.037, 16.576], [1.223, 4.442, 22.796], [1.55, 6.189, 24.614], [3.992, 6.192, 24.55], [8.25, 9.818, 20.128], [6.798, 9.692, 24.601], [2.004, 1.149, 16.753], [0.112, 9.661, 20.956], [9.194, 4.447, 22.59], [3.946, 4.445, 22.593], [9.238, 6.19, 24.554], [5.137, 9.714, 20.886], [1.225, 7.936, 22.794], [9.717, 1.076, 16.853], [5.358, 9.692, 23.077], [3.824, 4.612, 20.514], [1.547, 3.878, 17.426], [6.475, 7.942, 22.784], [0.083, 5.075, 15.397], [2.301, 9.088, 17.617], [5.643, 4.85, 15.1], [2.612, 4.482, 15.014], [4.086, 2.273, 18.737], [7.066, 8.965, 17.321], [4.776, 9.731, 10.188], [8.039, 2.293, 19.786], [8.013, 8.279, 15.678], [9.28, 4.073, 12.411], [4.865, 4.606, 18.78], [6.176, 2.907, 18.902], [2.883, 8.515, 20.072], [4.412, 6.903, 14.657], [7.11, 7.008, 14.882], [3.111, 7.195, 12.063], [1.65, 6.258, 17.083], [6.442, 3.136, 17.188], [10.191, 0.809, 14.896], [7.666, 7.431, 19.728], [3.111, 10.234, 16.167], [6.129, 0.21, 16.353], [5.061, 7.838, 19.02], [8.017, 4.364, 14.797], [4.145, 8.1, 13.384], [9.378, 3.094, 14.122]]}, "structure_after_r2SCAN": {"cell_angstrom": [10.5, 10.5, 30.0], "elements": "O O O O O Si Si O O O O O O O Si O O Si O O O Si Si Si Si O O Si O O O Si O Si O O O O O O O Si O O O Si O Si O O Si Si O O Si O Si O O Si Si O O O Si O Si O O Si O Si O O O O Hf Hf O Hf Hf O O O O O O O O Hf O O Hf Hf O Hf O Hf Hf O O O Hf O Hf Hf O Hf O Hf O O O O Hf O Hf Hf O Hf O Hf O Hf O O O O O O O O O O O O O O O Hf Hf Hf O O O O Ac O O O O O Nb O O Nb Ac O O O O O O O Nb Nb O O Nb Nb", "tags": "00010000110000011110000101110100111110010010011010111110110100111001111021121221221111122221212221111121122211212212122211121112221211222121211211111111111111111111111111", "positions_angstrom": [[8.595, 2.858, 5.386], [7.49, 2.323, 7.697], [4.572, 2.184, 7.981], [5.107, 4.481, 12.66], [8.938, 7.068, 8.638], [7.246, 3.088, 6.288], [4.482, 1.883, 6.392], [7.182, 4.684, 6.57], [7.266, 2.936, 11.19], [4.821, 2.453, 10.668], [0.291, 10.341, 8.051], [3.583, 8.041, 5.935], [9.866, 8.601, 6.345], [5.073, 6.066, 6.499], [10.054, 2.414, 5.989], [9.182, 8.786, 14.1], [1.555, 5.04, 12.51], [3.834, 2.574, 9.406], [2.905, 1.189, 9.538], [5.875, 2.416, 5.708], [7.478, 7.368, 6.536], [3.532, 6.531, 6.539], [8.811, 2.454, 8.619], [4.679, 3.029, 12.184], [6.568, 6.095, 7.073], [8.97, 3.761, 9.561], [2.131, 9.396, 10.565], [1.389, 4.691, 15.907], [2.935, 6.519, 8.059], [3.355, 4.167, 9.74], [10.207, 0.818, 5.651], [3.209, 9.513, 6.522], [0.746, 2.776, 13.605], [0.724, 9.092, 11.312], [0.557, 10.043, 12.603], [3.369, 9.464, 14.057], [8.998, 1.14, 9.541], [2.65, 5.409, 5.725], [6.499, 6.269, 8.694], [3.126, 2.814, 12.662], [4.184, 0.282, 6.147], [2.167, 3.931, 6.266], [1.394, 5.941, 10.074], [8.343, 9.506, 8.164], [10.048, 2.59, 7.599], [7.654, 6.832, 9.685], [8.252, 1.654, 13.202], [9.527, 10.202, 9.061], [7.926, 5.717, 10.831], [0.786, 3.398, 5.563], [2.007, 3.735, 13.342], [-0.03, 9.779, 14.079], [9.976, 9.334, 10.326], [0.604, 7.561, 11.876], [1.658, 6.364, 11.625], [2.064, 4.099, 7.9], [3.24, 10.078, 9.577], [9.542, 4.52, 18.336], [1.741, 9.798, 5.927], [8.356, 4.143, 11.02], [8.673, 8.107, 7.369], [3.147, 9.31, 8.125], [5.626, 8.545, 12.311], [5.65, 1.937, 12.974], [6.101, 9.335, 10.971], [3.262, 2.797, 5.861], [2.335, 5.307, 8.971], [7.09, 8.249, 10.267], [6.905, 0.196, 11.366], [7.016, 1.626, 12.136], [4.418, 0.942, 15.506], [0.245, 10.005, 6.461], [3.847, 2.455, 24.264], [-0.039, 1.139, 18.476], [0.278, 7.377, 18.744], [1.405, 2.454, 24.325], [9.347, 0.7, 20.127], [2.554, 4.204, 23.899], [9.054, 7.703, 22.311], [6.049, 5.953, 18.81], [-0.034, 5.953, 22.801], [9.095, 9.459, 24.261], [10.059, 5.773, 20.588], [6.931, 5.528, 17.024], [9.392, 2.825, 16.028], [2.433, 0.372, 19.648], [7.006, 4.256, 19.584], [9.094, 2.458, 24.263], [6.653, 2.456, 24.318], [2.553, 0.704, 23.898], [6.334, 0.706, 22.5], [1.102, 9.05, 15.04], [7.8, 4.205, 23.892], [0.955, 5.229, 18.739], [1.405, 9.452, 24.324], [-0.032, 2.455, 22.795], [9.057, 0.712, 22.307], [8.725, 4.856, 16.37], [1.946, 1.914, 18.317], [7.608, 0.826, 16.585], [6.567, 9.603, 14.658], [5.873, 0.576, 18.738], [2.554, 7.702, 23.901], [4.99, 2.61, 20.69], [0.459, 8.003, 16.743], [5.216, 5.956, 22.791], [6.33, 4.206, 22.501], [7.801, 7.705, 23.893], [2.458, 5.948, 19.835], [4.264, 0.804, 20.136], [3.806, 0.706, 22.313], [4.496, 9.479, 16.904], [6.654, 5.956, 24.316], [3.847, 9.458, 24.27], [6.369, 9.036, 18.965], [3.805, 7.71, 22.314], [9.327, 7.788, 20.142], [7.803, 0.706, 23.89], [1.082, 0.705, 22.509], [-0.031, 9.453, 22.794], [5.062, 5.797, 20.709], [8.859, 3.941, 20.178], [1.86, 3.531, 19.628], [5.216, 2.455, 22.792], [10.15, 2.49, 20.749], [9.599, 9.394, 16.884], [9.224, 6.869, 16.249], [1.08, 4.206, 22.513], [1.407, 5.953, 24.331], [3.85, 5.956, 24.267], [8.129, 9.587, 19.833], [6.655, 9.456, 24.319], [1.877, 0.975, 16.499], [-0.02, 9.431, 20.683], [9.052, 4.212, 22.308], [3.803, 4.21, 22.311], [9.095, 5.955, 24.272], [5.014, 9.484, 20.6], [1.082, 7.7, 22.512], [9.543, 0.904, 16.649], [5.216, 9.457, 22.795], [3.685, 4.377, 20.236], [1.457, 3.688, 17.191], [6.332, 7.707, 22.502], [-0.004, 4.834, 15.132], [2.16, 8.897, 17.359], [5.518, 4.731, 14.968], [2.561, 4.32, 14.818], [3.959, 2.056, 18.468], [6.943, 8.798, 17.036], [4.748, 9.742, 10.142], [7.931, 2.055, 19.474], [7.896, 8.14, 15.386], [9.287, 4.018, 12.334], [4.732, 4.389, 18.51], [6.051, 2.679, 18.636], [2.758, 8.279, 19.776], [4.317, 6.867, 14.606], [7.031, 6.85, 14.596], [3.1, 7.052, 11.931], [1.515, 6.07, 16.822], [6.308, 2.933, 16.933], [10.099, 0.708, 14.736], [7.536, 7.217, 19.448], [2.96, 10.056, 15.921], [5.965, 0.025, 16.093], [4.947, 7.6, 18.703], [7.92, 4.187, 14.633], [4.111, 7.98, 13.248], [9.378, 2.969, 13.986]]}, "run_times": ["melt and quench of 2 cells with the learned potential PET-MAD, 64 runs (170 atoms): 3,037 to 6,193 s each on 4 vCPUs (AMD EPYC, Intel Xeon).", "r²SCAN relaxation, 128 runs (170 atoms): 350 to 2,711 s each on 16 vCPUs (AMD EPYC, Intel Xeon).", "HSE06 single point, 4 runs (170 atoms): 1,071 to 3,193 s each on 16 vCPUs (AMD EPYC, Intel Xeon)."]}